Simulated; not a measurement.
{"formula": "SmInSnBr6", "space_group": "P312", "property": "band gap", "method": {"name": "HSE06, without phonons or spin–orbit coupling, but for the values that name the coupling", "program": "our DFT code", "known_error": "In our tests on six semiconductors with 4f electrons in the core, HSE06's gap was narrower than the measured one, mostly an edge of absorption, by 0.35 eV on average and by up to 0.6."}, "notes": ["HSE06's band edges were sought on its k-mesh, at points where the ground state's bands lie at or near their edges, and where its own levels pointed to a narrower gap. So a place that symmetry doesn't fix is usually taken from those bands, and is only rough.", "Real 4f levels can lie within the gap, and absorb light below it.", "Coordinates of k are in the reciprocal axes of the conventional cell.", "The remaining notes are on the crystal's structure and ground state.", "Sm is calculated as trivalent, with its 4f electrons held in the core, so their moment and levels are left out. Its PAW file is pslibrary's, regenerated with an added f projector that was set by agreement with VASP.", "Sm's empty 4f level may really lie below the conduction band, and narrow the gap.", "The ground state's values with spin–orbit coupling are our DFT code's without it, plus the changes that VASP finds in r²SCAN, since our DFT code can't add it with our PAW files that hold 4f electrons in the core."], "caution": "The crystal's structure or ground state is in some doubt; see the notes after the results.", "structure": {"cell": {"a": 7.524, "c": 6.731}, "sites": [["Sm", "1a", 0, 0, 0], ["In", "1d", "1/3", "2/3", 0.5], ["Sn", "1e", "2/3", "1/3", 0], ["Br", "6l", 0.3226, 0.0261, 0.2447]], "relaxed_in": "r²SCAN+rVV10", "starting_structure": "a calculated one from the Alexandria database"}, "values": {"band_gap_eV": 3.42, "gap_type": "indirect", "valence_top_at": "Γ", "conduction_bottom_at": "near k = (0.36, 0.28, 0.03)", "least_direct_gap_eV": 3.56, "least_direct_gap_at": "Γ", "band_gap_with_spin_orbit_eV": 3.29, "least_direct_gap_with_spin_orbit_eV": 3.49}, "ground_state": {"method": "r²SCAN+rVV10", "program": "our DFT code", "energy_above_hull_meV_per_atom": 56, "band_gap_eV": 2.99, "band_gap_with_spin_orbit_eV": 2.87, "magnetic_order_without_4f_moments": "none"}, "notes_on_the_results": {"notes": ["The gap with spin–orbit coupling is HSE06's, less the 0.13 eV that the coupling takes from the gap in VASP's r²SCAN on this structure. That is only an estimate, and may be too wide, since VASP's band edges weren't searched for. The least direct gap with it is estimated in the same way. The coupling can't be added in our DFT code, since our PAW files with 4f electrons in the core are only scalar-relativistic.", "The remaining notes are on the crystal's structure and ground state.", "The ground state's band edges weren't searched for again with spin–orbit coupling, so its gap with that may be too wide."]}, "run_times": {"this_property": ["Our DFT code, HSE06 single point with band energies (9 atoms, 36 k-points, bands at 5 k-points): 2.1 min on 16 vCPUs (Intel Xeon)."]}}